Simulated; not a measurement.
{"formula": "LiTlSe2", "space_group": "I-42d", "property": "Bader charges", "method": {"name": "r²SCAN+rVV10, with Bader's analysis of the density", "program": "our DFT code", "known_error": "In our tests on over 100 crystals, our DFT code's and VASP's mean charges of an element differed by 0.01 e in the median, and by about 0.3 e at most, in perchlorates, where our DFT code's match a calculation with all the electrons."}, "notes": ["A Bader charge is not an oxidation state: in a salt it's usually smaller, and in an alloy it also counts how the atoms share the space.", "Our own script averages the atoms' charges, and gives any maximum of the density on a bond between two like atoms of a non-metal or metalloid to those atoms.", "The values leave out spin–orbit coupling.", "The remaining notes are on the crystal's structure and ground state.", "Without spin–orbit coupling, a narrow gap in r²SCAN+rVV10 of a compound of Sb, Te, Hg or Tl can be too wide as well as too narrow.", "With spin–orbit coupling a gap in r²SCAN+rVV10 is usually too narrow, so it needn't be nearer the real one than the gap without."], "structure": {"cell": {"a": 5.971, "c": 12.015}, "sites": [["Li", "4a", 0, 0, 0], ["Tl", "4b", 0, 0, 0.5], ["Se", "8d", 0.2297, 0.25, 0.125]], "relaxed_in": "r²SCAN+rVV10", "starting_structure": "a calculated one, made by putting other elements into a structure from the Materials Project or the Crystallography Open Database and relaxing it with the learned potential PET-OMat"}, "values": {"mean_charges_e": {"Li": 0.88, "Tl": 0.77, "Se": -0.82}, "mean_basin_volumes_Å3": {"Li": 3.7, "Tl": 26.3, "Se": 38.5}}, "ground_state": {"method": "r²SCAN+rVV10", "program": "our DFT code", "energy_above_hull_meV_per_atom": 0, "magnetic_order": "none"}, "run_times": {"this_property": ["Our DFT code, r²SCAN+rVV10 single point with Bader charges (8 atoms, 200 k-points): 40 s on 4 vCPUs (Intel Xeon)."]}}